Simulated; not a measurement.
{"formula": "Ba2Sr3CaTe6", "space_group": "C2/m", "property": "refractive index and optical absorption", "method": {"name": "r²SCAN+rVV10 by independent particles, moved to HSE06's gap, without excitons, local fields, phonons or spin–orbit coupling", "program": "dft", "known_error": "In our tests on 54 crystals with direct gaps over 1.2 eV, it missed the refractive index measured below the gap by 3% on average, while Abbe numbers were about a quarter too high, and absorption near the edge was often only half the measured."}, "notes": ["If p, d or f levels of Te form a band edge, spin–orbit coupling mixes them, which can brighten a weak or forbidden transition, though not one that parity forbids.", "The onsets share the error of HSE06's gap. In our tests on 150 semiconductors to which it gave 1 to 4 eV, HSE06 missed the measured gap by 0.3 eV on average, and was up to about 1 eV too narrow in ionic ones.", "Coordinates of k are in the reciprocal axes of the conventional cell.", "The remaining notes are on the crystal's structure and ground state.", "The gap in r²SCAN+rVV10 is typically 20 to 30% too narrow, by our tests.", "With spin–orbit coupling a gap in r²SCAN+rVV10 is usually too narrow, so it needn't be nearer the real one than the gap without."], "caution": "Some of these results are doubtful; see the notes after them.", "structure": {"cell": {"a": 20.764, "b": 4.764, "c": 9.545, "beta": 103.29}, "sites": [["Ba", "4i", 0.3351, 0, 0.1694], ["Sr", "2a", 0, 0, 0], ["Sr", "4i", 0.3324, 0, 0.6644], ["Ca", "2c", 0, 0, 0.5], ["Te", "4i", 0.163, 0, 0.5723], ["Te", "4i", 0.1637, 0, 0.0914], ["Te", "4i", 0.4962, 0, 0.7387]], "relaxed_in": "r²SCAN+rVV10", "starting_structure": "a calculated one from the Alexandria database"}, "values": {"refractive_index_at_long_wavelengths": 2.35, "electronic_permittivity": 5.53, "refractive_index_at_589_nm": 2.54, "birefringence_at_long_wavelengths": 0.004, "birefringence_at_589_nm": 0.006, "abbe_number": null, "onset_of_direct_absorption_at_1_per_μm_eV": 2.95, "onset_above_band_gap_eV": 0.63, "onset_of_direct_absorption_at_10_per_μm_eV": 3.1, "direct_absorption_at_589_nm_per_μm": 0, "efficiency_of_an_ideal_solar_cell_0.5_μm_thick_by_direct_absorption_percent": 5.3}, "ground_state": {"method": "r²SCAN+rVV10", "program": "dft", "energy_above_hull_meV_per_atom": 24, "magnetic_order": "none"}, "notes_on_the_results": {"notes": ["Every transition is moved up by 0.38 eV, which makes the least direct gap 2.47 eV, as in HSE06. The band gap in HSE06 is 2.32 eV, and without phonons nothing is absorbed between the two.", "The transition across r²SCAN+rVV10's least direct gap, at a point near k = (0.44, 0, 0), is weak: its Kane energy 2|p|²/m is 0.04 eV, as a mean over polarisations. That is summed over the 2 transitions within about 0.03 eV of the lowest. The first transition at that point whose mean Kane energy is 1 eV or more lies 0.37 eV higher.", "Direct absorption that is under 1 per μm, but can still matter in a thick piece, begins at the least direct gap of 2.47 eV.", "The polarisations' onsets lie close together: their spread, from where one reaches 1 per μm to where all do, is 0.06 eV.", "Up to 9 eV, the mean ε₂, smoothed, has a peak of 8.9 at 5.7 eV.", "The mean index rises by 0.1902 from 656 to 486 nm, for an Abbe number of 8.1, which doesn't count, since the crystal absorbs at or near those wavelengths.", "Sunlight (AM1.5G) offers 8.7 mA/cm² above the band gap of 2.32 eV, of which a film 500 nm thick on a mirror, with no reflection at its front, absorbs 2.9 by direct transitions. With only the radiative loss of a perfect absorber with that gap, a film's efficiency would be 5.3%.", "Spin–orbit coupling, which is left out, narrows the least direct gap by 0.28 eV, and may move the onsets by as much."]}, "run_times": {"this_property": ["HSE06 single point with band energies (12 atoms, 30 k-points, bands at 4 k-points): 34 s on 32 vCPUs (AMD EPYC).", "r²SCAN+rVV10 single point with independent-particle optics, 2 runs (12 atoms, 36 k-points): 39 s (1 k-point for the optics, 56 empty bands) and 20 min (108 empty bands) on 4 vCPUs (AMD EPYC).", "Together these used 1.7 vCPU-hours."]}}